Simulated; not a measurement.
{"formula": "Cs2Pd3USe6", "space_group": "Fmmm", "property": "effective masses", "method": {"name": "r²SCAN+rVV10 without spin–orbit coupling or phonons, as the bare bands' conductivity masses, averaged over each edge's carriers at 300 K", "program": "The DFT code and BoltzTraP2 26.3.1", "known_error": "We have no test on magnets or on f bands, whose masses depend strongly on the functional."}, "notes": ["A carrier's mass is the harmonic mean over directions.", "The distance to the next band is the least at one k-point, among the states within 0.1 eV of the edge.", "A density-of-states mass is that of one band with both spins which would hold as many carriers.", "The moments are held in their order, which a real crystal may have lost at 300 K. Another order, even of nearly the same energy, can halve or double a heavy mass.", "In reality an actinide's 5f bands are much changed by spin–orbit coupling and by correlation, which are left out, so the figures for any edge that is made of them are only a rough guide.", "Coordinates of k are in the reciprocal axes of the conventional cell.", "The remaining notes are on the crystal's structure and ground state.", "A partly filled 5f shell has several states in r²SCAN, and a calculation can end in one that is up to 0.1 eV per atom above the lowest, with another gap and another ranking of the magnetic orders.", "The ground state's moments on uranium are the spins alone, without the orbital moments that spin–orbit coupling brings. The real moments on uranium, and their order, may be quite different, or they may vanish.", "r²SCAN puts the filled 5f levels of uranium too high and the empty ones too low, so the real gap may be much wider than r²SCAN's.", "r²SCAN+rVV10 can choose the wrong magnetic order, or give one to a crystal that really has none."], "caution": "Some of these results are doubtful; see the notes after them.", "structure": {"cell": {"a": 10.11, "b": 15.603, "c": 17.588}, "sites": [["Cs", "8f", 0.25, 0.25, 0.25], ["Cs", "8h", 0, 0.1969, 0], ["Pd", "8g", 0.3285, 0, 0], ["Pd", "16n", 0.1642, 0, 0.1591], ["U", "8i", 0, 0, 0.3326], ["Se", "16m", 0, 0.1077, 0.2002], ["Se", "32p", 0.1904, 0.11, 0.4001]], "relaxed_in": "r²SCAN+rVV10", "starting_structure": "a measured one from the Crystallography Open Database"}, "values": {"electron_mass_mₑ": 1.4, "electron_masses_by_direction_mₑ": {"along a": 0.78, "along c": 1.3, "along b": 11}, "electron_density_of_states_mass_mₑ": 1.7, "effective_density_of_conduction_states_at_300_K_per_cm3": 5.6e+19, "conduction_bottom_at": "near k = (0.33, 0.02, 1)", "distance_to_the_next_conduction_band_of_its_spin_eV": 0.09, "distance_to_the_conduction_bottom_of_the_other_spin_eV": 0.39, "hole_mass_mₑ": 2.6, "hole_masses_by_direction_mₑ": {"along b": 2.1, "along c": 2.8, "along a": 3.2}, "hole_density_of_states_mass_mₑ": 1.4, "effective_density_of_valence_states_at_300_K_per_cm3": 4.1e+19, "valence_top_at": "Γ", "distance_to_the_next_valence_band_of_its_spin_eV": 0.17, "distance_to_the_valence_top_of_the_other_spin_eV": 0.51}, "ground_state": {"method": "r²SCAN+rVV10", "program": "dft", "energy_above_hull_meV_per_atom": 0, "magnetic_order": "ferromagnetic", "kind_of_order_is_decided_in_this_method": false}, "notes_on_the_results": {"notes": ["HSE06 puts the conduction bottom at zone-boundary point k = (0, 1, 1), so the electrons' masses may differ from these.", "HSE06 puts the valence top near k = (0.33, 0.02, 1), so the holes' masses may differ from these.", "The gap of these bands, 0.19 eV, is well under HSE06's, 1.58, so their edges may be other states than the real ones, or have other shapes.", "The remaining notes are on the crystal's structure and ground state.", "The magnetic order is undecided, since the lowest states are too close to rank with confidence.", "The gap depends on the order: in r²SCAN+rVV10 and on the same k-points, another state, with opposed spins and no net moment, has a gap that is 0.10 eV wider.", "The ground state's band edges weren't searched for again with spin–orbit coupling, so its gap with that may be too wide."]}, "run_times": {"this_property": ["r²SCAN+rVV10 single point with band energies, 6 runs (24 atoms, 4×4×4 k-mesh, spin-polarised): from 46 s (bands at 1 k-point) to 4.7 min (bands at 320 k-points) on 16 vCPUs (AMD EPYC), summing to 17 min.", "BoltzTraP2, band interpolation and Boltzmann transport (24 atoms, 9 bands, 357 irreducible k-points): 5 s on 4 vCPUs (AMD EPYC).", "Together these used 4.5 vCPU-hours."]}}